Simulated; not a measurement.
{"formula": "NbVAs2", "space_group": "Pnma", "property": "magnetic ground state among collinear orders", "method": {"name": "r²SCAN", "program": "dft", "known_error": "On metals of V to Ni other than oxides and halides in our tests, it told rightly whether a magnet has a net moment or is an antiferromagnet in 82 of 96, made strong magnets' net moments 14% too large on average, and gave moments to 13 of 22 that have no magnetic order. Its competing phases and elements may have used any of our builds. Put on one zero, their energies agreed within 0.13 meV per atom in nine of ten, but about one magnetic run in fifty ended in another state."}, "notes": ["The moments are spins alone, and a site's is that within a sphere whose radius is about 0.4 of its atom's shortest bond.", "A label such as As1 counts that element's sites, in the structure's order.", "Plain r²SCAN's moments in the antiferromagnetic metals that we tested were about right where the measured ones are large, but 1 to 2 μB too high where those are about 2 μB or less. Plain r²SCAN also gives moments, small or large, to many metals that have no magnetic order."], "caution": "Some of these results are doubtful; see the notes after them.", "structure": {"cell": {"a": 5.974, "b": 3.432, "c": 12.975}, "sites": [["Nb", "4c", -0.0034, 0.25, 0.1661], ["V", "4c", 0.0084, 0.25, 0.4136], ["As", "4c", 0.1691, 0.25, 0.6994], ["As", "4c", 0.1919, 0.25, 0.9658]], "relaxed_in": "r²SCAN", "starting_structure": "a calculated one from the Open Quantum Materials Database"}, "values": {"magnetic_order": "antiferromagnetic", "kind_of_order_is_decided_in_this_method": true, "net_moment_μB_per_formula_unit": 0.0, "site_moments_μB": {"Nb": [0.04, -0.04], "V": [1.35, -1.35], "As1": [0.04, -0.04]}, "list_of_orders": [{"order": "the ground state's order (spins opposed in all of the V–V pairs at 2.82 Å and all at 5.19 Å)", "energy_meV_per_magnetic_atom": -139}, {"order": "spins opposed in all of the V–V pairs at 2.82 Å and none at 5.19 Å", "energy_meV_per_magnetic_atom": -137}, {"order": "spins opposed in all of the V–V pairs at 2.82 Å and half at 5.19 Å", "energy_meV_per_magnetic_atom": -118}, {"order": "spins opposed in half of the V–V pairs at 2.82 Å and none at 5.19 Å", "energy_meV_per_magnetic_atom": -66}, {"order": "parallel spins (0.3 μB on V)", "energy_meV_per_magnetic_atom": 0}]}, "ground_state": {"method": "r²SCAN", "program": "dft", "energy_above_hull_meV_per_atom": 83}, "notes_on_the_results": {"notes": ["By their coarse meshes of k-points, the list's energies can be several meV off.", "Spins are opposed in all of the V–V pairs at 2.82 Å and in none at 3.43 Å. The spins form alternating (001) layers, 2.2 to 4.2 Å apart. Only some starts reach its moments, and DFT often gives such a metal moments that the real one lacks, so this one's may not be real.", "This is the lowest state found from 20 collinear starts. The list's distances and energies, per V, are from rougher runs with fewer k-points, on one structure close to the final one. With the two compared states relaxed and with the full k-points, this state lies 106 meV per V below the state without moments. The list leaves out further states, from −3.4 up.", "The ground state's bands, in r²SCAN, touch or overlap only slightly, and that functional can close a real gap."]}}